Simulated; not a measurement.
{"formula": "Hf6MnSb2", "space_group": "P-62m", "property": "orbital make-up of the electronic states", "method": {"name": "r²SCAN, with Löwdin's projections of the states", "program": "our DFT code", "known_error": "In our tests on 61 crystals, our DFT code and VASP agreed within 0.05 eV on a centre and 1 point on a share nine times in ten, but another choice of orbitals often changes a share by 10 to 60% of itself, and typically moves a centre by 0.1 eV, or by 0.3 for an early metal's d and 0.7 for a metal's p."}, "notes": ["Our DFT code projects the states on free atoms' orbitals, made orthogonal by Löwdin's method, and our own script averages over energy, so counts and shares are approximate.", "A shell's centre is the mean energy of the middle 80% of its filled states, over all its element's atoms, and its marks are the means around their 10% and 90% points. Its count includes its share of the bonds, so a formally empty shell has one too.", "Energies are from the Fermi level, and states are counted down to −12 eV, or −17 for Hf 5d, Sb 5s and Sb 5p. A shell may have gaps between its marks, so its centre is a mean and needn't be a level. Weight in a distant band can pull a mark far out, and the centre too.", "Densities of states are of both spins, and are converged to about 5%, except beside narrow peaks and in dips. Those at the Fermi level are averaged over about 0.1 eV, so beside a steep edge they take in its tail.", "The rest of the states lies in shells that aren't named, such as most elements' outer s, or in no orbital, as between the atoms. Most metals' empty p shells aren't projected on, so their neighbours' counts and shares take in part of that weight.", "These states are calculated without spin–orbit coupling, which would split Hf 5d and Sb 5p.", "The remaining notes are on the crystal's structure and ground state.", "r²SCAN can give a metal moments that are too large, or that the real one lacks, and can choose the wrong order."], "structure": {"cell": {"a": 7.664, "c": 3.696}, "sites": [["Hf", "3f", 0.3961, 0, 0], ["Hf", "3g", 0.7583, 0, 0.5], ["Mn", "1a", 0, 0, 0], ["Sb", "2d", "1/3", "2/3", 0.5]], "relaxed_in": "r²SCAN", "starting_structure": "a calculated one from the Open Quantum Materials Database"}, "values": {"filled_shells": {"Hf 5d": {"electrons_per_atom": 3.1, "centre_eV": -1.99, "lower_mark_eV": -5.2, "upper_mark_eV": -0.5}, "Mn 3d": {"electrons_per_atom": 5.7, "centre_eV": -2.46, "lower_mark_eV": -3.3, "upper_mark_eV": -0.8}, "Sb 5s": {"electrons_per_atom": 1.4, "centre_eV": -10.64, "lower_mark_eV": -11.5, "upper_mark_eV": -7.6}, "Sb 5p": {"electrons_per_atom": 3.6, "centre_eV": -3.98, "lower_mark_eV": -5.9, "upper_mark_eV": -1.7}}, "states_at_the_fermi_level_per_eV_per_atom": 0.41, "mean_states_per_eV_per_atom_in_ranges_from_the_fermi_level": {"−1.5 to 0 eV": 0.82, "−0.3 to 0 eV": 0.53, "0 to 0.3 eV": 0.64, "0 to 1.5 eV": 0.71}, "shares_at_the_fermi_level_percent": {"Hf 5d": 78, "Mn 3d": 13, "Sb 5p": 2, "the rest": 7}, "states_at_the_fermi_level_per_eV_per_atom_of_its_element": {"Hf 5d": 0.48, "Mn 3d": 0.49, "Sb 5s": 0.004, "Sb 5p": 0.042}}, "ground_state": {"method": "r²SCAN", "program": "our DFT code", "energy_above_hull_meV_per_atom": 0, "magnetic_order": "antiferromagnetic"}, "notes_on_the_results": {"notes": ["Within 1.5 eV of the Fermi level the density of states, per eV and atom and averaged over about 0.1 eV, is highest (1.13) at −1.05 eV. It stays above half of that from −2.33 to −0.18 eV, which reaches beyond those 1.5 eV. Within 1.5 eV of the Fermi level it is lowest (0.39) at −0.05 eV."]}, "run_times": {"this_property": ["Our DFT code, r²SCAN single point with density of states (18 atoms, 150 k-points, 810-point k-mesh for the density of states, spin-polarised): 6.3 min on 16 vCPUs (AMD EPYC)."]}}